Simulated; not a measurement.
{"formula": "Th6As2P3S", "space_group": "C2/m", "property": "electric field gradients and quadrupole couplings", "method": {"name": "r²SCAN+rVV10", "program": "dft", "known_error": "In our tests on 74 crystals, 83 quadrupole couplings of various elements lay typically 10% from the measured ones, and within 25% four times in five, though small ones can be far off."}, "notes": ["The gradients are for atoms at rest. Vzz is the tensor's principal value of largest size. A coupling is the size of eQVzz/h, for the isotope's tabulated quadrupole moment Q (Stone, IAEA, INDC(NDS)-0833, 2021). A site's number counts its element's sites in the structure's order.", "Spin–orbit coupling is left out, which can move the gradients at and beside Th. In our tests it moved some heavy elements' by next to nothing, and Bi's in Bi₂Se₃ by over half.", "We haven't compared a gradient at Th1, Th2 and Th3 with measurement, so the known error doesn't cover it."], "caution": "Some of these results are doubtful; see the notes after them.", "structure": {"cell": {"a": 18.141, "b": 4.153, "c": 8.324, "beta": 103.61}, "sites": [["Th", "4i", 0.1644, 0, 0.0908], ["Th", "4i", 0.1681, 0, 0.5756], ["Th", "4i", 0.4965, 0, 0.7534], ["As", "4i", 0.3344, 0, 0.1677], ["P", "2a", 0, 0, 0], ["P", "4i", 0.3322, 0, 0.6656], ["S", "2c", 0, 0, 0.5]], "relaxed_in": "r²SCAN+rVV10", "starting_structure": "a calculated one from the Alexandria database"}, "values": {"sites": {"Th1": {"Vzz_1e21_V_per_m2": 0.68, "asymmetry": 0.76, "isotope": "229Th", "quadrupole_coupling_size_MHz": 51.3, "highest_NQR_line_MHz": 14.1}, "Th2": {"Vzz_1e21_V_per_m2": 10.3, "asymmetry": 0.05, "isotope": "229Th", "quadrupole_coupling_size_MHz": 773, "highest_NQR_line_MHz": 232}, "Th3": {"Vzz_1e21_V_per_m2": -11.5, "asymmetry": 0.15, "isotope": "229Th", "quadrupole_coupling_size_MHz": 867, "highest_NQR_line_MHz": 259}, "As": {"Vzz_1e21_V_per_m2": -0.83, "asymmetry": 0.63, "Vzz_axis": "at 54° to its shortest bond (to Th)", "isotope": "75As", "quadrupole_coupling_size_MHz": 6.24, "highest_NQR_line_MHz": 3.32}, "P1": {"Vzz_1e21_V_per_m2": -0.41, "asymmetry": 0.93}, "P2": {"Vzz_1e21_V_per_m2": 0.37, "asymmetry": 0.1}, "S": {"Vzz_1e21_V_per_m2": 0.45, "asymmetry": 0.93, "isotope": "33S", "quadrupole_coupling_size_MHz": 0.757, "highest_NQR_line_MHz": 0.429}}}, "ground_state": {"method": "r²SCAN+rVV10", "program": "dft", "energy_above_hull_meV_per_atom": 6, "magnetic_order": "none"}, "notes_on_the_results": {"notes": ["At As, a coarser mesh of k-points changes the gradient by 10%.", "By Löwdin's projections, As's p orbital along the axis of Vzz holds 1.28 electrons, and the two across it 1.28 each on average. These counts move charge from anions to cations, so they compare only between sites with like neighbours, and to about 0.03 electron. In our tests an imbalance of under 0.2 electron followed the gradient poorly.", "At Th1, Th2, Th3, P1, P2 and S, a coarser mesh of k-points may change the gradient by up to a quarter, or by 0.04 × 10²¹ V/m² where it is small.", "Where the asymmetry is near 1, Vzz's sign and axis say little."]}, "run_times": {"this_property": ["r²SCAN+rVV10 single point with electric field gradients, 2 runs (12 atoms): 28 s (288 k-points) and 36 s (600 k-points) on 16 vCPUs (Intel Xeon).", "r²SCAN+rVV10 single point (12 atoms, 288 k-points): 33 s on 16 vCPUs (Intel Xeon).", "Together these used 26 vCPU-minutes."]}}